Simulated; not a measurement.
{"material": "Ni(001) on C(111) (diamond structure)", "family": "metal films on covalent crystals", "design": {"metal": "Ni(001)", "substrate": "diamond(111)"}, "interface": "Ni(001) on C(111) (diamond structure)", "metal_structure": "fcc", "model": "A clean film on a clean face, at 0 K. It is strained to a common cell with at least six of its atoms to a layer, and never to a smaller one or a multiple of that, even where the two lattices match, so it usually meets the face at many different sites. The work of adhesion is the work to part them, or twice the metal's surface energy if that is less. The contact angle follows from it by the Young–Dupré equation.", "method": "r²SCAN+rVV10 with PAW at 450 eV, in the DFT code. The learned potential PET-MAD searched for the face's reconstruction and the film's placing, and DFT relaxed the lowest that it found, with the ceramic's lower half held and the film's outer layers rigid. There is no dipole correction. The ceramic's surface energy is for a slab 32 Å thick, with four times the layers of the one under the film and all its atoms free, by r²SCAN+rVV10, with its own PAW datasets and a smooth cutoff centred on 450 eV, with a dipole correction and 0.05 eV of smearing. A slab half as thick gives the same within 1%. Each material's crystal, the ceramic's surface energy, the metal's and an insulator's band edges were calculated once beforehand, and aren't among this design's timed runs. The crystals and edges are from the DFT code, and a surface energy whose method isn't given above is from the DFT code.", "check_against_measurements": {"summary": "This method failed its check. The work of adhesion was compared with published wetting, mostly read at second hand. Nearly all is of liquid drops, whose works were divided by 0.78, the median ratio of the liquids' measured tensions to the calculated surface energies. On 27 pairs, changes were 0.65 J/m² off, where 0.45 was allowed and predicting none gives 0.61, and the values were 0.7 J/m² too high on average, perhaps because the measured faces were oxidised. Changes of metal on one crystal were 0.44 off, against 0.70, and changes of crystal 0.92, against 0.36. The angle was not scored, and the height and the barrier are unchecked. Only six of the listed crystals were compared, and no film of Sb, Bi or a compound.", "properties": {}}, "warnings": ["The pair was screened for reactions by a potential with no spin, which can miss this metal's."], "caution": "Some of these results are doubtful; see the notes after them.", "work_of_adhesion_J_per_m2": 2.48, "work_to_part_J_per_m2": 2.48, "work_to_part_before_sides_relax_J_per_m2": 3.17, "work_to_part_by_PET_MAD_J_per_m2": 2.02, "given_back_as_sides_relax_J_per_m2": {"film": 0.08, "ceramic": 0.61}, "contact_angle_degrees": 99, "metal_surface_energy_J_per_m2": 2.91, "ceramic_surface_energy_mean_of_both_faces_J_per_m2": 4.15, "first_layer_above_highest_ceramic_atom_angstrom": 1.77, "first_layer_to_nearest_ceramic_atom": {"Ni–C": {"least_angstrom": 1.94, "mean_angstrom": 2.16, "film_atoms": 11, "film_atoms_near_the_least": 9, "near_means_within_angstrom": 0.35}}, "in_the_top_angstrom_of_a_cell_of_the_bare_face": "4 C", "area_angstrom2": 65.8, "film_principal_strains": [0.0265, -0.0303], "angle_as_laid_between_film_shortest_in_plane_bond_and_face_shortest_repeat_degrees": 19.1, "k_mesh": [4, 3, 1], "electron_barrier_with_HSE06_edges_eV": 3.95, "ceramic_HSE06_gap_on_its_mesh_eV": 5.34, "barrier_range_over_the_middle_atoms_eV": 0.25, "barrier_definition": "The bulk's HSE06 conduction edge, lined up on the electrostatic potential at the slab's middle atoms, less the slab's r²SCAN+rVV10 Fermi level. The range is the span of those atoms' line-ups. That span is between single sites of a thin, relaxed slab, and isn't the mean's error. In 173 test designs the innermost atoms alone moved the mean by at most about 0.25 eV.", "bulk_HSE06_and_r2SCAN_edges_seconds_on_16_CPUs": 7, "structure_relaxed_by_PET_MAD": {"cell_angstrom": [[3.774, 6.537, 0.0], [-6.29, 6.537, 0.0], [0.0, 0.0, 25.274]], "elements": ["C", "C", "C", "C", "C", "C", "C", "C", "C", "C", "C", "C", "C", "C", "C", "C", "C", "C", "C", "C", "C", "C", "C", "C", "C", "C", "C", "C", "C", "C", "C", "C", "C", "C", "C", "C", "C", "C", "C", "C", "C", "C", "C", "C", "C", "C", "C", "C", "C", "C", "C", "C", "C", "C", "C", "C", "C", "C", "C", "C", "C", "C", "C", "C", "C", "C", "C", "C", "C", "C", "C", "C", "C", "C", "C", "C", "C", "C", "C", "C", "C", "C", "C", "C", "C", "C", "C", "C", "C", "C", "C", "C", "C", "C", "C", "C", "Ni", "Ni", "Ni", "Ni", "Ni", "Ni", "Ni", "Ni", "Ni", "Ni", "Ni", "Ni", "Ni", "Ni", "Ni", "Ni", "Ni", "Ni", "Ni", "Ni", "Ni", "Ni", "Ni", "Ni", "Ni", "Ni", "Ni", "Ni", "Ni", "Ni", "Ni", "Ni", "Ni", "Ni", "Ni", "Ni", "Ni", "Ni", "Ni", "Ni", "Ni", "Ni", "Ni", "Ni"], "positions_angstrom": [[0.572, 5.48, 5.502], [1.83, 7.659, 5.502], [-0.686, 3.302, 5.502], [-3.202, 7.659, 5.502], [-1.944, 9.838, 5.502], [-4.46, 5.48, 5.502], [-3.106, 11.962, 6.195], [-5.622, 7.604, 6.195], [-4.364, 9.783, 6.195], [-0.59, 7.604, 6.195], [-3.106, 3.247, 6.195], [-1.848, 5.425, 6.195], [-0.653, 4.736, 5.5], [0.605, 6.915, 5.5], [-1.911, 2.557, 5.5], [-4.427, 6.915, 5.5], [-3.169, 9.094, 5.5], [-1.911, 11.272, 5.5], [1.758, 4.796, 6.2], [3.016, 6.975, 6.2], [0.5, 2.618, 6.2], [-2.016, 6.975, 6.2], [-0.758, 9.154, 6.2], [-3.274, 4.796, 6.2], [-1.32, 5.12, 7.734], [-0.063, 7.299, 7.734], [-2.578, 2.941, 7.734], [-5.094, 7.299, 7.734], [-3.836, 9.478, 7.734], [-2.578, 11.657, 7.734], [1.295, 5.063, 7.754], [2.553, 7.242, 7.754], [0.037, 2.884, 7.754], [-2.479, 7.242, 7.754], [-1.221, 9.421, 7.754], [-3.737, 5.063, 7.754], [-2.516, 4.358, 8.259], [-1.258, 6.537, 8.259], [-0.0, 8.715, 8.259], [0.0, 0.0, 8.259], [1.258, 2.179, 8.259], [2.516, 4.358, 8.259], [-0.0, 4.358, 8.259], [1.258, 6.537, 8.259], [-1.258, 2.179, 8.259], [-3.774, 6.537, 8.259], [-2.516, 8.715, 8.259], [-1.258, 10.894, 8.259], [-2.518, 4.36, 9.912], [-1.261, 6.539, 9.911], [-0.003, 8.717, 9.909], [-0.002, 0.002, 9.911], [1.254, 2.181, 9.911], [2.512, 4.36, 9.909], [-0.009, 4.362, 9.741], [1.251, 6.541, 9.741], [-1.265, 2.184, 9.745], [-3.779, 6.541, 9.744], [-2.524, 8.72, 9.743], [-1.264, 10.899, 9.738], [0.049, 5.782, 10.313], [1.308, 7.96, 10.314], [-1.211, 3.604, 10.322], [-3.725, 7.962, 10.317], [-2.465, 10.14, 10.315], [-4.98, 5.78, 10.315], [2.468, 5.838, 10.34], [-0.048, 1.48, 10.342], [1.208, 3.661, 10.339], [-1.306, 8.018, 10.34], [-0.047, 10.196, 10.337], [-2.56, 5.838, 10.348], [-0.579, 6.141, 12.716], [0.664, 8.324, 12.68], [-1.822, 3.951, 12.789], [-4.369, 8.342, 12.672], [-3.07, 10.51, 12.727], [-5.614, 6.144, 12.698], [1.98, 6.111, 11.838], [-0.532, 1.754, 11.854], [0.735, 3.937, 11.835], [-1.785, 8.297, 11.848], [-0.515, 10.473, 11.829], [-3.044, 6.116, 11.852], [-1.928, 5.479, 12.786], [-0.636, 7.641, 12.678], [-3.169, 3.287, 12.712], [-5.668, 7.619, 12.664], [-4.421, 9.818, 12.693], [-3.193, 11.99, 12.727], [0.539, 5.492, 11.825], [1.809, 7.668, 11.843], [-0.706, 3.314, 11.847], [-3.219, 7.675, 11.849], [-1.956, 9.855, 11.831], [-4.485, 5.49, 11.828], [-2.897, 18.735, 14.583], [-3.479, 16.416, 14.537], [-3.867, 14.004, 14.669], [-0.477, 18.182, 14.51], [-4.882, 21.594, 14.673], [-5.28, 19.178, 14.538], [-5.865, 16.856, 14.579], [-2.491, 21.061, 14.496], [-0.962, 15.712, 14.496], [-7.785, 19.89, 14.489], [-4.52, 23.956, 14.504], [-1.506, 19.579, 16.319], [-1.95, 17.213, 16.258], [-2.416, 14.869, 16.301], [-2.877, 12.465, 16.315], [-3.477, 22.557, 16.318], [-3.91, 20.174, 16.322], [-4.381, 17.798, 16.33], [-4.848, 15.422, 16.321], [-5.879, 23.135, 16.319], [-6.34, 20.728, 16.3], [-6.811, 18.384, 16.255], [-2.95, 18.69, 18.04], [-3.407, 16.313, 18.04], [-3.864, 13.936, 18.04], [-0.548, 18.095, 18.04], [-4.894, 21.661, 18.04], [-5.351, 19.284, 18.04], [-5.808, 16.907, 18.04], [-2.492, 21.066, 18.04], [-1.005, 15.718, 18.04], [-7.753, 19.878, 18.04], [-4.436, 24.038, 18.04], [-1.52, 19.581, 19.774], [-1.977, 17.204, 19.774], [-2.435, 14.827, 19.774], [-2.892, 12.45, 19.774], [-3.464, 22.552, 19.774], [-3.922, 20.175, 19.774], [-4.379, 17.798, 19.774], [-4.836, 15.421, 19.774], [-5.866, 23.146, 19.774], [-6.323, 20.769, 19.774], [-6.78, 18.392, 19.774]]}, "structure_relaxed_by_DFT": {"cell_angstrom": [[3.774, 6.537, 0.0], [-6.29, 6.537, 0.0], [0.0, 0.0, 25.274]], "elements": ["C", "C", "C", "C", "C", "C", "C", "C", "C", "C", "C", "C", "C", "C", "C", "C", "C", "C", "C", "C", "C", "C", "C", "C", "C", "C", "C", "C", "C", "C", "C", "C", "C", "C", "C", "C", "C", "C", "C", "C", "C", "C", "C", "C", "C", "C", "C", "C", "C", "C", "C", "C", "C", "C", "C", "C", "C", "C", "C", "C", "C", "C", "C", "C", "C", "C", "C", "C", "C", "C", "C", "C", "C", "C", "C", "C", "C", "C", "C", "C", "C", "C", "C", "C", "C", "C", "C", "C", "C", "C", "C", "C", "C", "C", "C", "C", "Ni", "Ni", "Ni", "Ni", "Ni", "Ni", "Ni", "Ni", "Ni", "Ni", "Ni", "Ni", "Ni", "Ni", "Ni", "Ni", "Ni", "Ni", "Ni", "Ni", "Ni", "Ni", "Ni", "Ni", "Ni", "Ni", "Ni", "Ni", "Ni", "Ni", "Ni", "Ni", "Ni", "Ni", "Ni", "Ni", "Ni", "Ni", "Ni", "Ni", "Ni", "Ni", "Ni", "Ni"], "positions_angstrom": [[0.572, 5.48, 5.502], [1.83, 7.659, 5.502], [-0.686, 3.302, 5.502], [-3.202, 7.659, 5.502], [-1.944, 9.838, 5.502], [-4.46, 5.48, 5.502], [-3.106, 11.962, 6.195], [-5.622, 7.604, 6.195], [-4.364, 9.783, 6.195], [-0.59, 7.604, 6.195], [-3.106, 3.247, 6.195], [-1.848, 5.425, 6.195], [-0.653, 4.736, 5.5], [0.605, 6.915, 5.5], [-1.911, 2.557, 5.5], [-4.427, 6.915, 5.5], [-3.169, 9.094, 5.5], [-1.911, 11.272, 5.5], [1.758, 4.796, 6.2], [3.016, 6.975, 6.2], [0.5, 2.618, 6.2], [-2.016, 6.975, 6.2], [-0.758, 9.154, 6.2], [-3.274, 4.796, 6.2], [-1.32, 5.12, 7.734], [-0.063, 7.299, 7.734], [-2.578, 2.941, 7.734], [-5.094, 7.299, 7.734], [-3.836, 9.478, 7.734], [-2.578, 11.657, 7.734], [1.295, 5.063, 7.754], [2.553, 7.242, 7.754], [0.037, 2.884, 7.754], [-2.479, 7.242, 7.754], [-1.221, 9.421, 7.754], [-3.737, 5.063, 7.754], [-2.516, 4.358, 8.259], [-1.258, 6.537, 8.259], [0.0, 8.715, 8.259], [0.0, 0.0, 8.259], [1.258, 2.179, 8.259], [2.516, 4.358, 8.259], [0.0, 4.358, 8.259], [1.258, 6.537, 8.259], [-1.258, 2.179, 8.259], [-3.774, 6.537, 8.259], [-2.516, 8.715, 8.259], [-1.258, 10.894, 8.259], [-2.517, 4.359, 9.908], [-1.26, 6.537, 9.907], [-0.001, 8.716, 9.905], [-0.001, 0.001, 9.906], [1.256, 2.18, 9.907], [2.514, 4.359, 9.904], [-0.01, 4.362, 9.737], [1.251, 6.541, 9.737], [-1.265, 2.184, 9.742], [-3.78, 6.54, 9.741], [-2.524, 8.719, 9.739], [-1.265, 10.898, 9.735], [0.05, 5.781, 10.312], [1.311, 7.96, 10.315], [-1.21, 3.603, 10.323], [-3.723, 7.959, 10.318], [-2.464, 10.138, 10.314], [-4.979, 5.778, 10.314], [2.468, 5.837, 10.34], [-0.048, 1.481, 10.344], [1.208, 3.661, 10.339], [-1.307, 8.017, 10.34], [-0.047, 10.196, 10.337], [-2.561, 5.837, 10.348], [-0.573, 6.139, 12.697], [0.666, 8.321, 12.661], [-1.826, 3.951, 12.776], [-4.367, 8.342, 12.663], [-3.074, 10.51, 12.706], [-5.603, 6.136, 12.686], [1.988, 6.108, 11.833], [-0.523, 1.751, 11.849], [0.741, 3.935, 11.831], [-1.78, 8.293, 11.843], [-0.51, 10.467, 11.827], [-3.039, 6.111, 11.849], [-1.914, 5.472, 12.775], [-0.629, 7.638, 12.665], [-3.165, 3.282, 12.696], [-5.662, 7.613, 12.663], [-4.423, 9.819, 12.685], [-3.179, 11.98, 12.709], [0.545, 5.491, 11.821], [1.815, 7.665, 11.837], [-0.7, 3.311, 11.844], [-3.216, 7.671, 11.843], [-1.952, 9.849, 11.825], [-4.48, 5.485, 11.824], [-2.939, 18.723, 14.567], [-3.45, 16.384, 14.546], [-3.855, 13.995, 14.638], [-0.486, 18.167, 14.495], [-4.901, 21.603, 14.64], [-5.299, 19.207, 14.545], [-5.812, 16.868, 14.562], [-2.494, 21.063, 14.488], [-0.98, 15.716, 14.496], [-7.768, 19.888, 14.486], [-4.5, 23.972, 14.487], [-1.51, 19.577, 16.278], [-1.949, 17.216, 16.25], [-2.42, 14.86, 16.283], [-2.888, 12.462, 16.28], [-3.47, 22.557, 16.276], [-3.922, 20.182, 16.3], [-4.377, 17.797, 16.305], [-4.833, 15.414, 16.299], [-5.863, 23.138, 16.283], [-6.335, 20.737, 16.284], [-6.806, 18.38, 16.246], [-2.947, 18.69, 18.033], [-3.405, 16.313, 18.033], [-3.862, 13.936, 18.033], [-0.546, 18.096, 18.033], [-4.892, 21.661, 18.033], [-5.349, 19.284, 18.033], [-5.806, 16.907, 18.033], [-2.49, 21.067, 18.033], [-1.003, 15.719, 18.033], [-7.751, 19.878, 18.033], [-4.434, 24.038, 18.033], [-1.518, 19.581, 19.766], [-1.975, 17.204, 19.766], [-2.433, 14.828, 19.766], [-2.89, 12.45, 19.766], [-3.462, 22.552, 19.766], [-3.919, 20.176, 19.766], [-4.377, 17.799, 19.766], [-4.834, 15.422, 19.766], [-5.864, 23.147, 19.766], [-6.321, 20.77, 19.766], [-6.778, 18.393, 19.766]]}, "notes_on_the_results": {"warnings": ["The ceramic's top, from which the height is taken, is at its highest C, and 0.22 Å above the bare face's. Of the atoms in its outer 1 Å, 12 of 24 C have risen by 0.11 to 0.22 Å. The rest have kept their heights within 0.1 Å.", "The film lies on a thinner slab than the surface energy is for, and wasn't tried on a thicker one."]}, "run_times": ["search of a film's placings with PET-MAD (140 atoms): 122 s on 16 vCPUs (AMD EPYC).", "r²SCAN+rVV10 relaxation of a slab (140 atoms): 460 s on 60 vCPUs (AMD EPYC).", "r²SCAN+rVV10 relaxation of a slab, 4 runs (44 to 96 atoms): 64 to 258 s each on 16 vCPUs (AMD EPYC).", "r²SCAN+rVV10 levels of a slab (140 atoms): 236 s on 60 vCPUs (AMD EPYC)."]}